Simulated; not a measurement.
{"formula": "ZnInGaO4", "space_group": "R3m", "property": "a dopant's or impurity's charge states, levels and formation energy", "of": {"defect": "Bi on Zn's site"}, "series": ["Guests on Zn's site in ZnInGaO4 (R3m)", "Bi on Zn's site in different crystals"], "results": {"r²SCAN": {"method": {"name": "r²SCAN supercell at one k-point, searched from several starting structures in PBEsol, corrected for its size, and set against HSE06's band edges, with the energies of the states that are stable or nearly so from a larger supercell of 175 atoms", "program": "VASP 6.6.1 for the supercells and the alignment of the band edges, and our DFT code for the host's permittivities, gap in HSE06 and competing phases, with our own scripts for the search, the relaxations and the size correction", "known_error": "As it's run here, against 16 measured levels of s and p elements on a site (12 in Si or Ge), this method was 0.09 eV off on average, or 7% of the gap (34% at worst), where guessing mid-gap is 31% off. That passed our mark. It gave no value for 2 more. The tests of the method as it's run here weren't blind: the calculation, and our rules for which values count, were refined after results on those cases had been seen, though nothing was fitted to them. Formation energies were checked only for 8 interstitial 3d metals in Si, and were 0.43 eV (16%) from measured ones on average, and mostly too low.", "formation_energies": "They are VASP's, all lowered by 0.01 eV, which is our DFT code's difference from it on single points at a charge of +1, each with its own elements. That is because VASP's PAW files here are lighter. At a charge of +3 the shifted energy still lies about 0.25 eV above our DFT code's."}, "values": {"host_band_gap_in_HSE06_eV": 3.03, "stable_charges": [3, 2, 1, 0], "further_charges_may_be_stable": true, "transition_levels": [{"charges": "+3/+2", "above_valence_band_eV": 0.68, "below_conduction_band_eV": 2.35}, {"charges": "+2/+1", "above_valence_band_eV": 1.1, "below_conduction_band_eV": 1.93}, {"charges": "+1/0", "rests_on": "a hydrogen-like model with r²SCAN's band mass", "above_valence_band_eV": 3.0, "below_conduction_band_eV": 0.03, "kind": "shallow donor"}], "formation_energy_with_fermi_level_at_valence_band_top_eV": {"+3": -3.22, "+2": -2.54, "+1": -1.44, "0": 1.56}, "formation_energy_with_fermi_level_in_mid_gap_eV": 0.07, "growth_for_these_energies": {"favours_the_defect": "most", "chemical_potentials_from_elements_at_0_K_eV": {"Bi": 0.0, "Zn": -1.15}, "in_equilibrium_with": ["the phases into which the crystal would decompose, in its place", "elemental Bi", "solid Bi₂O₃ from the Materials Project", "solid ZnO from the Materials Project"]}, "unpaired_electrons": {"+3": 0, "+2": 1, "+1": 0}, "capture_of_a_carrier": {"charge_before": 2, "captures": "electron", "zero_phonon_line_eV": 1.93, "relaxation_energy_eV": 0.7, "mean_phonon_energy_meV": 65, "huang_rhys_factor": 10.7, "classical_barrier_to_nonradiative_capture_eV": 0.54, "emission_peak_if_radiative_eV": 1.23, "emission_width_at_300_K_eV": 0.55}}, "bader_charges": {"method": "Bader's partition of r²SCAN's density in our DFT code, on VASP's structures and spins, in units of e. They are usually much smaller than formal charges.", "by_the_cell's_charge": {"+3": {"guest": 2.47, "atom_that_it_replaces": 1.32, "nearest_neighbours": [{"element": "O", "count": 5, "mean_charge": -1.18, "in_the_perfect_crystal": -1.31}]}, "+2": {"guest": 2.15, "atom_that_it_replaces": 1.32, "nearest_neighbours": [{"element": "O", "count": 5, "mean_charge": -1.23, "in_the_perfect_crystal": -1.31}]}, "+1": {"guest": 1.93, "atom_that_it_replaces": 1.32, "nearest_neighbours": [{"element": "O", "count": 5, "mean_charge": -1.29, "in_the_perfect_crystal": -1.31}]}}}, "second_code": {"method": "Our DFT code repeated the stable states in r²SCAN as single points on VASP's structures and spins, with its own PAW files and its own energies of the elements. It then searched each for a lower electronic state, with the spin free and the atoms held. The structures, the band edges, any change in a larger supercell and any hydrogen-like estimate are taken from the first calculation, so those aren't checked.", "levels_above_valence_band": {"(+3/+2)": {"VASP_eV": 0.68, "dft_eV": 0.84, "difference_as_percent_of_the_gap": 5.4}, "(+2/+1)": {"VASP_eV": 1.1, "dft_eV": 1.19, "difference_as_percent_of_the_gap": 2.9}}, "formation_energy_from_the_elements_in_mid_gap": {"VASP_eV": 1.23, "dft_eV": 1.22, "difference_as_percent": -1.1}, "search_by_charge": {"+3": "It found no state more than 0.05 eV lower.", "+2": "It found no state more than 0.05 eV lower.", "+1": "It found no state more than 0.05 eV lower."}}, "g0w0": {"method": "Our DFT code ran G₀W₀ from r²SCAN, without spin–orbit coupling, on the host's own cell, with a k-mesh of 9×9×3, and on the defect's closed shells, with the supercell's 63 sites and one k-point. A closed shell's quasiparticle gives the level with the atoms held, and our own code corrects that for the cell's size, taking its charge as a point. VASP's energy of the relaxation that follows is added where an electron leaves, and subtracted where one arrives. A level that takes several electrons at once is the mean of its steps. These levels weren't converged in the cell's size or checked against measurements, and a d or f level can depend strongly on the functional from which G₀W₀ starts.", "host's_gap_eV": 3.63, "levels": {"(+3/+2)": {"r²SCAN's_level_as_percent_of_HSE06's_gap": 22, "G₀W₀'s_level_above_its_valence_band_eV": 0.93, "as_percent_of_its_gap": 26, "steps": [{"from_charge": 3, "to_charge": 2, "G₀W₀'s_level_with_the_atoms_held_eV": 1.67, "r²SCAN's_relaxation_energy_eV": 0.87, "change_in_a_larger_supercell_eV": 0.13}]}, "(+2/+1)": {"r²SCAN's_level_as_percent_of_HSE06's_gap": 36, "G₀W₀'s_level_above_its_valence_band_eV": 1.33, "as_percent_of_its_gap": 37, "steps": [{"from_charge": 1, "to_charge": 2, "G₀W₀'s_level_with_the_atoms_held_eV": 0.68, "r²SCAN's_relaxation_energy_eV": 0.66, "change_in_a_larger_supercell_eV": -0.01}]}}}}, "HSE06": {"method": {"name": "HSE06 supercell at one k-point, with the atoms relaxed from where r²SCAN left them after a search in PBEsol, and corrected for its size, with r²SCAN's changes of energy in a larger supercell of 175 atoms", "program": "Our DFT code, after the semilocal runs in VASP 6.6.1, with our own scripts for the search, the relaxations and the size correction", "known_error": "As it's run here, against 18 measured levels of s and p elements on a site (13 in Si or Ge), this method was 0.08 eV off on average, or 9% of the gap (36% at worst), and mostly too high, where guessing mid-gap is 32% off. That passed our mark. The tests of the method as it's run here weren't blind: the calculation, and our rules for which values count, were refined after results on those cases had been seen, though nothing was fitted to them."}, "values": {"host_band_gap_eV": 3.06, "stable_charges": [3, 2, 1, 0], "further_charges_may_be_stable": true, "transition_levels": [{"charges": "+3/+2", "above_valence_band_eV": 0.9, "below_conduction_band_eV": 2.16}, {"charges": "+2/+1", "above_valence_band_eV": 1.14, "below_conduction_band_eV": 1.92}, {"charges": "+1/0", "rests_on": "a hydrogen-like model with r²SCAN's band mass", "above_valence_band_eV": 3.03, "below_conduction_band_eV": 0.03, "kind": "shallow donor"}], "capture_of_a_carrier": {"charge_before": 2, "captures": "electron", "zero_phonon_line_eV": 1.92, "relaxation_energy_eV": 0.83, "mean_phonon_energy_meV": 65, "huang_rhys_factor": 12.6, "classical_barrier_to_nonradiative_capture_eV": 0.36, "emission_peak_if_radiative_eV": 1.09, "emission_width_at_300_K_eV": 0.59}}}, "DD-RSH-CAM": {"method": {"name": "DD-RSH-CAM supercell at one k-point, with the atoms relaxed from where r²SCAN left them after a search in PBEsol, and corrected for its size, with r²SCAN's changes of energy in a larger supercell of 175 atoms", "program": "Our DFT code, after the semilocal runs in VASP 6.6.1, with our own scripts for the search, the relaxations and the size correction", "known_error": "As it's run here, against 16 measured levels of s and p elements on a site (13 in Si or Ge), this method was 0.10 eV off on average, or 10% of the gap (42% at worst), and mostly too high, where guessing mid-gap is 31% off. That passed our mark. It gave no value for 2 more. The tests of the method as it's run here weren't blind: the calculation, and our rules for which values count, were refined after results on those cases had been seen, though nothing was fitted to them."}, "values": {"host_band_gap_eV": 4.49, "stable_charges": [3, 2, 1, 0], "further_charges_may_be_stable": true, "transition_levels": [{"charges": "+3/+2", "above_valence_band_eV": 2.0, "below_conduction_band_eV": 2.48}, {"charges": "+2/+1", "above_valence_band_eV": 2.28, "below_conduction_band_eV": 2.21}, {"charges": "+1/0", "rests_on": "a hydrogen-like model with r²SCAN's band mass", "above_valence_band_eV": 4.46, "below_conduction_band_eV": 0.03, "kind": "shallow donor"}], "capture_of_a_carrier": {"charge_before": 1, "captures": "hole", "zero_phonon_line_eV": 2.28, "relaxation_energy_eV": 0.89, "mean_phonon_energy_meV": 61, "huang_rhys_factor": 14.5, "classical_barrier_to_nonradiative_capture_eV": 0.54, "emission_peak_if_radiative_eV": 1.38, "emission_width_at_300_K_eV": 0.61}}}}, "agreement": "The functionals r²SCAN, HSE06 and DD-RSH-CAM agree that this defect can turn positive (a donor level), and that it is stable at a charge of +3, +2, +1 and 0. A level counts here however deep it is, and needn't dope the crystal. Further charges may be stable in each. Of the levels that can be compared, (+3/+2) differs most: r²SCAN, HSE06 and DD-RSH-CAM put it 22%, 29% and 45% of the way up their gaps, and differ by 23% of the gap. These results aren't independent: the hybrids start from r²SCAN's structures and spins, or from each other's, and try no other charge, and r²SCAN takes HSE06's band edges.", "formation_energy_from_the_elements_in_mid_gap": {"about": "The guest comes from its element at 0 K, and any atom that it replaces returns to its own, so no compound limits their chemical potentials. The Fermi level is in the middle of HSE06's gap, and each method has its own lowest charge there. The elements have r²SCAN's structures and magnetic orders in each method, but for weak moments and moves worth under 0.05 eV, and any change that r²SCAN found in a larger supercell is added in each. Unless it's noted otherwise, the r²SCAN and rev-vdW-DF2 values are VASP's, shifted by our DFT code's difference from it on single points in r²SCAN. The HSE06 value comes from the same code and supercells as its levels, with no dispersion forces. The rev-vdW-DF2 value comes from single points in VASP on r²SCAN's structures and spins, at each charge within 0.5 eV of the lowest in r²SCAN. HSE06's and rev-vdW-DF2's formation energies haven't been checked against measurements.", "r²SCAN": {"program": "VASP, shifted towards our DFT code", "charge": 1, "energy_eV": 1.22}, "HSE06": {"program": "our DFT code", "charge": 1, "energy_eV": 1.46, "by_charge_with_fermi_level_at_valence_band_top_eV": {"+3": -2.12, "+2": -1.21, "+1": -0.07}}, "rev-vdW-DF2": {"program": "VASP, shifted towards our DFT code", "charge": 1, "energy_eV": 1.03}, "agreement": {"on_the_sign": "they agree", "spread_eV": 0.43, "spread_as_percent_of_the_mean_size": 35}}, "explaining_quantities": {"about": "These are for the first supercell, and the charges that came out stable, except those whose energy is only an estimate. Each functional relaxes from the last one's structure, and stops once it's predicted to gain under 8 meV more (16 in r²SCAN, after its first step), so distances may be a few hundredths of an Å off its own minimum, or still the last one's. One k-point can split bonds that should be equal, by as much as 6% for a soft centre in a narrow gap, and so a splitting of that size doesn't show a real distortion. A guest's move off its site may be false too. Orbitals are Kohn–Sham ones at the supercell's one k-point, which misses the band edges, and count from that functional's own valence-band top with no correction for the cell's charge, so they aren't transition levels. The nearest atoms needn't all be bonded.", "host_band_edges_on_r²SCAN's_structure_with_the_mean_potentials_aligned": {"r²SCAN": {"valence_band_top_eV": 0.0, "conduction_band_bottom_eV": 1.76}, "HSE06": {"valence_band_top_eV": -0.96, "conduction_band_bottom_eV": 2.07}}, "host_static_permittivity_in_r²SCAN_principal_values": [9.4, 9.4, 13.0], "r²SCAN": {"moments_and_shares": "within VASP's atomic spheres", "nearest_atoms_of_the_replaced_atom_Å": {"O": [1.97, 1.99, 1.99, 1.99]}, "by_charge": {"+3": {"nearest_atoms_Å": {"O": [2.03, 2.04, 2.04, 2.04, 2.28]}, "guest_off_its_site_Å": 0.06, "largest_move_of_a_host_atom_Å": 0.18, "the_cell's_moment_μB": 0, "highest_filled_orbital": {"eV": -0.37, "percent_on_the_guest": 0}, "lowest_empty_orbital": {"eV": 0.76, "percent_on_the_guest": 22}}, "+2": {"nearest_atoms_Å": {"O": [2.12, 2.13, 2.13, 2.13, 2.38]}, "guest_off_its_site_Å": 0.01, "largest_move_of_a_host_atom_Å": 0.17, "the_cell's_moment_μB": 1, "moment_on_the_guest_μB": 0.09, "highest_filled_orbital": {"eV": 0.17, "percent_on_the_guest": 18}, "lowest_empty_orbital": {"eV": 0.86, "percent_on_the_guest": 18}}, "+1": {"nearest_atoms_Å": {"O": [2.2, 2.2, 2.21, 2.21, 2.44]}, "guest_off_its_site_Å": 0.05, "largest_move_of_a_host_atom_Å": 0.28, "the_cell's_moment_μB": 0, "highest_filled_orbital": {"eV": 0.46, "percent_on_the_guest": 16}, "lowest_empty_orbital": {"eV": 2.83, "percent_on_the_guest": 3}}}}, "HSE06": {"moments_and_shares": "Hirshfeld's and Voronoi's, in our DFT code", "nearest_atoms_of_the_replaced_atom_Å": {"O": [1.98, 2.0, 2.0, 2.0]}, "by_charge": {"+3": {"nearest_atoms_Å": {"O": [2.0, 2.0, 2.0, 2.02, 2.26]}, "guest_off_its_site_Å": 0.08, "largest_move_of_a_host_atom_Å": 0.18, "the_cell's_moment_μB": 0, "highest_filled_orbital": {"eV": -0.32, "percent_on_the_guest": 0}, "lowest_empty_orbital": {"eV": 2.38, "percent_on_the_guest": 22}}, "+2": {"nearest_atoms_Å": {"O": [2.1, 2.1, 2.1, 2.11, 2.38]}, "guest_off_its_site_Å": 0.01, "largest_move_of_a_host_atom_Å": 0.14, "the_cell's_moment_μB": 1, "moment_on_the_guest_μB": 0.17, "highest_filled_orbital": {"eV": 0.8, "percent_on_the_guest": 22}, "lowest_empty_orbital": {"eV": 2.3, "percent_on_the_guest": 20}}, "+1": {"nearest_atoms_Å": {"O": [2.19, 2.2, 2.2, 2.2, 2.44]}, "guest_off_its_site_Å": 0.03, "largest_move_of_a_host_atom_Å": 0.26, "the_cell's_moment_μB": 0, "highest_filled_orbital": {"eV": 1.01, "percent_on_the_guest": 18}, "lowest_empty_orbital": {"eV": 4.15, "percent_on_the_guest": 2}}}}, "DD-RSH-CAM": {"moments_and_shares": "Hirshfeld's and Voronoi's, in our DFT code", "nearest_atoms_of_the_replaced_atom_Å": {"O": [1.99, 2.0, 2.0, 2.0]}, "by_charge": {"+3": {"nearest_atoms_Å": {"O": [1.98, 1.98, 1.98, 2.0, 2.27]}, "guest_off_its_site_Å": 0.06, "largest_move_of_a_host_atom_Å": 0.19, "the_cell's_moment_μB": 0, "highest_filled_orbital": {"eV": -0.22, "percent_on_the_guest": 0}, "lowest_empty_orbital": {"eV": 4.05, "percent_on_the_guest": 22}}, "+2": {"nearest_atoms_Å": {"O": [2.08, 2.09, 2.09, 2.12, 2.37]}, "guest_off_its_site_Å": 0.01, "largest_move_of_a_host_atom_Å": 0.14, "the_cell's_moment_μB": 1, "moment_on_the_guest_μB": 0.15, "highest_filled_orbital": {"eV": 1.25, "percent_on_the_guest": 25}, "lowest_empty_orbital": {"eV": 4.01, "percent_on_the_guest": 20}}, "+1": {"nearest_atoms_Å": {"O": [2.17, 2.18, 2.18, 2.22, 2.43]}, "guest_off_its_site_Å": 0.03, "largest_move_of_a_host_atom_Å": 0.26, "the_cell's_moment_μB": 0, "highest_filled_orbital": {"eV": 1.51, "percent_on_the_guest": 21}, "lowest_empty_orbital": {"eV": 5.63, "percent_on_the_guest": 2}}}}}, "structure": {"host": {"relaxed_in": "r²SCAN", "relaxed_by": "our DFT code", "cell": {"a": 3.311, "c": 25.765}, "sites": [["Zn", "3a", 0, 0, 0], ["In", "3a", 0, 0, 0.2157], ["Ga", "3a", 0, 0, 0.4317], ["O", "3a", 0, 0, 0.0977], ["O", "3a", 0, 0, 0.3553], ["O", "3a", 0, 0, 0.5074], ["O", "3a", 0, 0, 0.9235]], "starting_structure": "a calculated one from the Materials Project"}, "defect_in_r²SCAN": {"supercell_vectors_Å": [[-4.966, -8.601, 0.0], [4.966, -8.601, 0.0], [-1.655, -4.779, 8.588]], "the_16_nearest_atoms_from_the_guest_by_charge_Å": {"+3": [["O", 1.71, -0.99, 0.47], ["O", -1.72, -0.99, 0.46], ["O", -0.01, 1.98, 0.46], ["O", 0.0, 0.0, -2.04], ["O", 0.0, 0.0, 2.28], ["Ga", -0.02, 1.97, 2.58], ["Ga", -1.71, -0.96, 2.58], ["Ga", 1.69, -0.98, 2.62], ["Zn", 1.66, -2.98, -0.1], ["Zn", 3.41, 0.05, -0.1], ["Zn", 1.74, 2.94, -0.07], ["Zn", -1.68, -2.98, -0.07], ["Zn", -3.44, 0.05, -0.1], ["Zn", -1.77, 2.96, -0.1], ["In", -0.01, 1.97, -3.17], ["In", -1.71, -0.98, -3.17]], "+2": [["O", 1.76, -1.02, 0.59], ["O", 0.0, 0.0, -2.13], ["O", 0.0, 2.05, 0.58], ["O", -1.77, -1.03, 0.58], ["O", 0.0, 0.0, 2.38], ["Ga", -1.7, -0.96, 2.62], ["Ga", -0.01, 1.96, 2.61], ["Ga", 1.7, -0.98, 2.65], ["Zn", -1.67, -2.95, -0.02], ["Zn", 1.72, 2.92, -0.02], ["Zn", 1.68, -2.95, -0.02], ["Zn", 3.4, 0.02, -0.02], ["Zn", -3.41, 0.03, -0.03], ["Zn", -1.73, 2.94, -0.03], ["In", -1.69, -0.97, -3.16], ["In", 0.0, 1.96, -3.15]], "+1": [["O", -0.02, 0.02, -2.2], ["O", 1.82, -1.04, 0.67], ["O", -0.01, 2.11, 0.67], ["O", -1.83, -1.04, 0.67], ["O", 0.0, 0.0, 2.44], ["Ga", -1.71, -0.95, 2.64], ["Ga", -0.02, 1.96, 2.64], ["Ga", 1.7, -0.97, 2.66], ["Zn", -1.68, -2.92, 0.02], ["Zn", 1.69, 2.92, 0.02], ["Zn", 1.68, -2.93, 0.02], ["Zn", 3.38, 0.02, 0.02], ["Zn", -3.39, 0.02, 0.01], ["Zn", -1.7, 2.93, 0.01], ["In", 1.67, -0.96, -3.12], ["In", -1.68, -0.96, -3.14]]}}}, "notes": {"on all the methods": ["Charges from +3 to +1 were calculated, in a supercell of 63 atoms whose images lie 9.9 Å apart. There, at one mean-value k-point, away from Γ, VASP relaxed 24 defect structures with PBEsol, and then, with r²SCAN, the best at each charge that the defect held. A relaxation stops, often at its first step in the second functional, once it is predicted to gain under 4 meV more in the first or 8 meV in the second (16 after its first step), and that gain is counted. One that runs out of steps may have up to 50 meV left. The size correction (after Kumagai and Oba) uses a static permittivity of 9.4 to 13.0 by axis. Of the structures in PBEsol, 12 began from random distortions, at charges of +3, +2 and +1. Where PBEsol left other forms near the best there, the lowest few were relaxed in r²SCAN too. That stage found no clearly lower state that is counted.", "Spin–orbit coupling is left out, and could move a level in the 6p shell of Bi by half an eV or more, though hardly one in its 6s shell. No run was made at a charge of 0, so a deeper state there isn't ruled out. No run was made at a negative charge, since the search stops where PBEsol shows no level of the defect's own for more electrons, so such a state isn't ruled out. No search was made for a distortion that traps its electron on the host's atoms, and one so light is taken to stay free.", "Only the nearest neighbours are listed, so longer bonds may be left out.", "Every value leaves out spin–orbit coupling, which in r²SCAN narrows the host's gap by 0.02 eV (1%).", "The host was relaxed with its symmetry kept. On a coarser k-mesh that both codes took, VASP's gap with the supercell's PAW files differs from our DFT code's in HSE06 by −0.051 eV (−1.7%), and in DD-RSH-CAM by −0.065 eV (−1.5%). The conduction-band bottom is set by our DFT code's gap, so depths below it from VASP's cells would change by as much against VASP's own.", "DD-RSH-CAM's share of exact exchange comes from the electronic permittivity in r²SCAN, and wasn't made self-consistent. Fitted to the screening in the random-phase approximation on r²SCAN's bands, its inverse range is 1.45 Å⁻¹.", "The search can still miss a lower structure. In 91 settled defects of a random sample, twelve further random starting structures at each charge that they held lowered the least energy at some Fermi level by over 0.1 eV in 11, in r²SCAN's first supercell. The median of those falls was 0.4 eV (17% of the gap), and the largest 1.9 eV. Counting unstable charges too, 27 of 424 states fell by over 0.1 eV. This record's values include no such further random structures.", "To scale any error here, 0.1 eV is 3.3% of this crystal's gap in HSE06. The tests and other runs of ours that the methods' notes cite mostly used earlier builds of the programs."], "on r²SCAN": ["Aligned by the mean electrostatic potential, HSE06's valence-band top lies 0.96 eV below r²SCAN's, and its conduction-band bottom 0.32 eV above r²SCAN's, whose gap is 1.76 eV with the supercell's settings. Unless it is said below, a deep level stays put while those edges move, so its depth changes by that edge's shift.", "With r²SCAN, VASP also relaxed the states that are stable or nearly so in a larger supercell, of 175 atoms whose images lie 12.8 Å apart, and corrected them likewise. That changed their energies by −0.21 eV at +3, −0.08 eV at +2 and −0.09 eV at +1. The results include those changes, while the structures and the relaxation that follows a capture are the first cell's. Any other charge takes the change of the nearest one that was repeated. Counting from the valence-band top, the first cell alone gave (+3/+2) at 0.55 eV; (+2/+1) at 1.11 eV; (+1/0) shallow, about 0.029 eV from the conduction-band bottom by a hydrogen-like model. A still larger cell might move (+3/+2) by up to as much again, either way.", "The level (+1/0) is shallow: no supercell had that charge, and a hydrogen-like model with a calculated band mass of 0.23 free-electron masses binds it by roughly 0.029 eV.", "At a charge of +3, it has 5 O at 2.03 to 2.28 Å, where Zn had 4 O at 1.99 Å. At a charge of +2, with one unpaired electron and 83% of the atoms' spin on four O and one Bi, it has 5 O at 2.12 to 2.38 Å, where Zn had 5 O at 1.97 to 2.52 Å. At a charge of +1, it has 5 O at 2.20 to 2.44 Å, where Zn had 5 O at 1.97 to 2.52 Å.", "These energies put the crystal 22 meV per atom above its competing phases of other formulas, which is within the functional's error, so it is taken as level with them, which narrows the chemical potentials' range or fixes them.", "At a charge of +2 the defect can capture an electron from the conduction-band bottom, which frees 1.93 eV. The atoms then move, by 1.3 amu^½ Å in mass-weighted distance, and give 0.70 eV to phonons, so the emission peaks at 1.23 eV. Of that relaxation, 0.29 eV is the correction for the cell's size, mostly for the ions' polarisation beyond it. The motion and its forces are only those within the cell. By the forces that set off that motion, the phonons' mean energy is 65 meV, and so the Huang–Rhys factor is 11. That makes the band 0.50 eV wide at half its height in the cold, and 0.55 eV at 300 K. The two states' parabolas cross 0.54 eV up, which is the classical barrier to capture without light. Any error in HSE06's gap passes into these energies. Stiff modes rule the phonons' mean energy, so the Huang–Rhys factor is a lower bound. In our tests of an earlier version of this method in GaN, emission peaks were 0.15 to 0.9 eV too low, or 4 to 26% of its gap.", "O₂ is taken as no richer than at 1000 K and 1 bar, and all else is at 0 K. With the Fermi level less than 1.44 eV above the valence-band top its energy is below zero, so it would form until it had pushed the Fermi level back.", "The size correction reaches 2.7 eV in the first supercell, so the energy at a charge of +3 is less sure. The level (+3/+2) lies inside r²SCAN's own valence band, and would leave the gap if it moved with that edge to HSE06's. HSE06 often makes so wide a gap too narrow, by a few tenths of an eV or, in the widest, by over 2 eV, so levels may lie further from one edge or both than is given, and one just inside the true gap may be missed. The edges' error also passes into the formation energies of charged states, and of those with a shallow or localised carrier.", "The chemical potentials rest on energies at 0 K in r²SCAN, by our DFT code, of the elements, the host and any competing phases, each relaxed within its symmetry and searched for lower magnetic states in small cells. Those phases were picked from lists of known and predicted crystals by earlier calculations and learned potentials' estimates, so one may have been missed. Unmeasured cells that seem to be only the host with a little of the guest weren't counted."], "on HSE06": ["Our DFT code then relaxed the perfect cell and three of the defect's structures in HSE06, on the same lattice. The perfect cell's atoms moved by up to 0.01 Å, which gained 0.02 eV, and the defect's structures were given the same moves beforehand. The valence-band top and the gap of 3.06 eV are HSE06's by our DFT code for the crystal's own cell, whose atoms were relaxed likewise, but on a k-mesh and with its symmetry kept. That widened the gap by 0.03 eV.", "At each structure's end our DFT code searched for a lower electronic state, with the net spin free. The atoms were held in that search, so it can miss a state that is lower only once they have moved. For the states that count it found none more than 0.03 eV lower.", "With r²SCAN, VASP also relaxed the states that are stable or nearly so in a larger supercell, of 175 atoms whose images lie 12.8 Å apart, and corrected them likewise. That changed their energies by −0.21 eV at +3, −0.08 eV at +2 and −0.09 eV at +1. HSE06 wasn't run in that cell, and its energies at those charges are given the same changes. A still larger cell might move a level by up to as much again, either way. Any other charge takes the change of the nearest one that was repeated.", "As the Fermi level rises through the gap, the defect's charge goes from +3 to +2, then +1, then 0. (+3/+2) lies 0.90 eV above the valence-band top and 2.16 eV below the conduction-band bottom. (+2/+1) lies 1.14 eV above the valence-band top and 1.92 eV below the conduction-band bottom. (+1/0) is shallow: no supercell had that charge, and a hydrogen-like model with a calculated band mass of 0.23 free-electron masses binds it by roughly 0.029 eV. No negative state was found to be stable in the gap.", "Counting from the valence-band top, the study from r²SCAN's energies, in HSE06's gap of 3.03 eV on r²SCAN's structure, has (+3/+2) at 0.68 eV; (+2/+1) at 1.10 eV; (+1/0) shallow, about 0.029 eV from the conduction-band bottom by a hydrogen-like model.", "At a charge of +3, it has 5 O at 2.00 to 2.26 Å, where Zn had 4 O at 1.99 Å. At a charge of +2, with one unpaired electron and 85% of the atoms' spin on four O and one Bi, it has 5 O at 2.10 to 2.38 Å, where Zn had 5 O at 1.98 to 2.52 Å. At a charge of +1, it has 5 O at 2.19 to 2.44 Å, where Zn had 5 O at 1.98 to 2.52 Å.", "The defect's own relaxation in HSE06 gained 0.10 eV at +3, 0.05 eV at +2 and 0.03 eV at +1.", "At a charge of +2 the defect can capture an electron from the conduction-band bottom, which frees 1.92 eV. The atoms then move, by 1.5 amu^½ Å in mass-weighted distance, and give 0.83 eV to phonons, so the emission peaks at 1.09 eV. Of that relaxation, 0.30 eV is the correction for the cell's size, mostly for the ions' polarisation beyond it. The motion and its forces are only those within the cell. By the forces that set off that motion, the phonons' mean energy is 65 meV, and so the Huang–Rhys factor is 13. That makes the band 0.55 eV wide at half its height in the cold, and 0.59 eV at 300 K. The two states' parabolas cross 0.36 eV up, which is the classical barrier to capture without light. Any error in HSE06's gap passes into these energies. Stiff modes rule the phonons' mean energy, so the Huang–Rhys factor is a lower bound. This hybrid's light, as it's calculated here, wasn't checked against measurement.", "A shallow level's depth isn't the hybrid's own, since the model takes the mass and permittivity that the study in r²SCAN used. The charge +2 is stable by only 0.12 eV, which is within this method's error, so it may not be stable at all. HSE06 often makes so wide a gap too narrow, by a few tenths of an eV or, in the widest, by over 2 eV, so levels may lie further from one edge or both than is given, and one just inside the true gap may be missed."], "on DD-RSH-CAM": ["Our DFT code then relaxed the perfect cell and three of the defect's structures in DD-RSH-CAM, on the same lattice. The perfect cell's atoms moved by up to 0.02 Å, which gained 0.06 eV, and the defect's structures were given the same moves beforehand. The valence-band top and the gap of 4.49 eV are DD-RSH-CAM's by our DFT code for the crystal's own cell, whose atoms were relaxed likewise, but on a k-mesh and with its symmetry kept. That widened the gap by 0.06 eV. DD-RSH-CAM's share of exact exchange falls from 100% at short range to 24% at long range, which is the inverse of the crystal's electronic permittivity, and is half way between at 0.3 Å.", "At each structure's end our DFT code searched for a lower electronic state, with the net spin free. The atoms were held in that search, so it can miss a state that is lower only once they have moved. For the states that count it found none more than 0.03 eV lower.", "With r²SCAN, VASP also relaxed the states that are stable or nearly so in a larger supercell, of 175 atoms whose images lie 12.8 Å apart, and corrected them likewise. That changed their energies by −0.21 eV at +3, −0.08 eV at +2 and −0.09 eV at +1. DD-RSH-CAM wasn't run in that cell, and its energies at those charges are given the same changes. A still larger cell might move a level by up to as much again, either way. Any other charge takes the change of the nearest one that was repeated.", "As the Fermi level rises through the gap, the defect's charge goes from +3 to +2, then +1, then 0. (+3/+2) lies 2.00 eV above the valence-band top and 2.48 eV below the conduction-band bottom. (+2/+1) lies 2.28 eV above the valence-band top and 2.21 eV below the conduction-band bottom. (+1/0) is shallow: no supercell had that charge, and a hydrogen-like model with a calculated band mass of 0.23 free-electron masses binds it by roughly 0.029 eV. No negative state was found to be stable in the gap.", "Counting from the valence-band top, the study from r²SCAN's energies, in HSE06's gap of 3.0 eV, has (+3/+2) at 0.68 eV; (+2/+1) at 1.10 eV; (+1/0) shallow, about 0.029 eV from the conduction-band bottom by a hydrogen-like model. That puts (+3/+2) 2.35 eV and (+2/+1) 1.93 eV below HSE06's conduction-band bottom.", "At a charge of +3, it has 5 O at 1.98 to 2.27 Å, where Zn had 4 O at 2.00 Å. At a charge of +2, with one unpaired electron and 90% of the atoms' spin on four O and one Bi, it has 5 O at 2.08 to 2.37 Å, where Zn had 5 O at 1.99 to 2.52 Å. At a charge of +1, it has 5 O at 2.17 to 2.43 Å, where Zn had 5 O at 1.99 to 2.52 Å.", "The defect's own relaxation in DD-RSH-CAM gained 0.20 eV at +3, 0.09 eV at +2 and 0.04 eV at +1.", "At a charge of +1 the defect can capture a hole from the valence-band top, which frees 2.28 eV. The atoms then move, by 1.5 amu^½ Å in mass-weighted distance, and give 0.89 eV to phonons, so the emission peaks at 1.38 eV. Of that relaxation, 0.34 eV is the correction for the cell's size, mostly for the ions' polarisation beyond it. The motion and its forces are only those within the cell. By the forces that set off that motion, the phonons' mean energy is 61 meV, and so the Huang–Rhys factor is 15. That makes the band 0.55 eV wide at half its height in the cold, and 0.61 eV at 300 K. The two states' parabolas cross 0.54 eV up, which is the classical barrier to capture without light. Any error in DD-RSH-CAM's gap passes into these energies. Stiff modes rule the phonons' mean energy, so the Huang–Rhys factor is a lower bound. This hybrid's light, as it's calculated here, wasn't checked against measurement.", "A shallow level's depth isn't the hybrid's own, since the model takes the mass and permittivity that the study in r²SCAN used. In our tests on oxides of Zn, Cd or main-group metals, DD-RSH-CAM's gap was usually wider than the measured one, in nine of them by 0.7 eV on average. So this gap may be too wide, and levels may lie nearer one edge or both than is given."]}, "run_times": ["HSE06 single point, with a search for lower states, in our DFT code (63 atoms): 171 s on 8 vCPUs (AMD EPYC).", "HSE06 relaxation, with a search for lower states, in our DFT code (63 atoms): 124 s on 8 vCPUs (AMD EPYC).", "HSE06 band edges of the host in our DFT code (7 atoms): 11 s on 16 vCPUs (AMD EPYC).", "HSE06 relaxation of the host's own cell in our DFT code (7 atoms): 36 s on 8 vCPUs (AMD EPYC).", "HSE06 band edges of the host in our DFT code (7 atoms): 19 s on 8 vCPUs (AMD EPYC).", "HSE06 relaxation, with a search for lower states, in our DFT code, 3 runs (63 atoms): 17 to 32 s each on one H200.", "DD-RSH-CAM single point, with a search for lower states, in our DFT code (63 atoms): 296 s on 8 vCPUs (AMD EPYC).", "DD-RSH-CAM relaxation, with a search for lower states, in our DFT code (63 atoms): 214 s on 8 vCPUs (AMD EPYC).", "DD-RSH-CAM band edges of the host in our DFT code (7 atoms): 19 s on 16 vCPUs (AMD EPYC).", "DD-RSH-CAM relaxation of the host's own cell in our DFT code (7 atoms): 60 s on 8 vCPUs (AMD EPYC).", "DD-RSH-CAM band edges of the host in our DFT code (7 atoms): 63 s on 8 vCPUs (Intel Xeon).", "DD-RSH-CAM relaxation, with a search for lower states, in our DFT code, 2 runs (63 atoms): 23 s each on one H200.", "DD-RSH-CAM relaxation, with a search for lower states, in our DFT code (63 atoms): 31 s on one H100.", "HSE06 single point, with a search for lower states, in our DFT code (63 atoms): 10 s on one H200.", "DD-RSH-CAM single point, with a search for lower states, in our DFT code (63 atoms): 30 s on one H200.", "HSE06 single point of a reference in our DFT code, 2 runs (2 atoms): 28 to 30 s each on 8 vCPUs (AMD EPYC).", "r²SCAN single point, with a search for lower states, in our DFT code, 4 runs (63 atoms): 30 to 88 s each on 8 vCPUs (AMD EPYC).", "r²SCAN single point of a reference in our DFT code, 2 runs (2 atoms): 5 to 6 s each on 8 vCPUs (AMD EPYC).", "G₀W₀ of the host in our DFT code (7 atoms): 39 s on 16 vCPUs (AMD EPYC).", "G₀W₀ of a doped supercell in our DFT code, 2 runs (63 atoms): 34 to 96 s each on 16 vCPUs (AMD EPYC)."]}